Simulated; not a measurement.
{"title": "The residual resistivity of amorphous Rh20Si80", "composition, at.%": {"Rh": 20.0, "Si": 80.0}, "series": ["The residual resistivity of amorphous Rh–Si"], "method": "The Kubo–Greenwood formula, summed by our own script on the levels and velocities of plane-wave PAW DFT in VASP 6.6.1, in r²SCAN, PBEsol and LDA, all on structures that PBEsol relaxed at 400 eV on 2×2×2 k-points. Each method has one self-consistent run on each cell, on 8 other inequivalent k-points, at 400 eV, with a Gaussian smearing of 0.1 eV and the PBE PAW datasets Si and Rh. The runs have no spin, and no moments were tried. A periodic cell conducts perfectly by itself, so each one's conductivity, as a mean over directions, was summed with an added scattering rate η of 0.1 to 0.5 eV (a Lorentzian's half width), and fitted to 1/(ρ + aη) + cη. The result is the cells' mean ρ, and the extrapolation is our own. The atoms are at rest, so it leaves out phonons, as well as grain boundaries, surfaces, spin–orbit coupling and localisation beyond the cell.", "structures found by": "Three glasses of 140 atoms in a cube were quenched on the learned potential PET-MAD-XS, which has no spin, with every mass set to 40 u. Each random packing was held at 3200 K for 4 ps, cooled to 960 K at a fixed volume, in 20 ps, and then further at zero pressure. The learned potential PET-MAD relaxed its atoms, and PBEsol then relaxed those and its volume. That is a far faster quench than any real one, and a deposited film may be less dense, differently ordered, partly crystalline or of several phases.", "our tests": "We haven't tested the size of the glass's cell, or the speed of its quench.", "lab check": "This method missed its lab check on glasses. r²SCAN (or PBEsol, for one with moments) was off by a factor of 1.5 on average, where our limit for passing is 1.35, against the measured resistivities of 14 amorphous alloys of transition metals with Si, Al or N. It was too low for 12 of them, and sevenfold too low for the richest in Si. It also put two of Ti with Si in the wrong order, among three pairs that differ only in composition. All were of two elements, only one had N, and none had Cu, Ru, Rh, Ir, B, C, O or two transition metals.", "doubts": ["In our lab check, glasses with 65% of Si or more came out too low, by up to sevenfold."], "results": {"r²SCAN": {"the residual resistivity, in µΩ·cm": 299, "the same from each cell alone, µΩ·cm": [255, 307, 336], "the same from η of 0.2 to 0.6 eV, µΩ·cm": 295, "states at the Fermi level, per eV and atom": 0.27}, "PBEsol": {"the residual resistivity, in µΩ·cm": 265, "the same from each cell alone, µΩ·cm": [226, 274, 295], "the same from η of 0.2 to 0.6 eV, µΩ·cm": 261, "states at the Fermi level, per eV and atom": 0.29}, "LDA": {"the residual resistivity, in µΩ·cm": 265, "the same from each cell alone, µΩ·cm": [227, 275, 294], "the same from η of 0.2 to 0.6 eV, µΩ·cm": 261, "states at the Fermi level, per eV and atom": 0.29}}, "the methods' range, as % of their mean": 12, "each element's rough share of the states at the Fermi level within the atoms' spheres, in r²SCAN, %": {"Rh": 50, "Si": 50}, "the relaxed cells, in PBEsol": {"density, g/cm³": 4.42, "shortest and typical distance from an atom of the first element to the nearest of the second, Å": {"Rh–Rh": [2.71, 2.87], "Rh–Si": [2.26, 2.35], "Si–Si": [2.27, 2.36]}}, "the first cell": {"vectors, Å": [[13.105, 0.0, 0.0], [0.0, 13.105, 0.0], [0.0, 0.0, 13.105]], "atoms, Å": [["Si", 0.24, 8.52, 13.05], ["Si", 11.03, 5.5, 1.49], ["Si", 8.22, 3.32, 8.74], ["Si", 2.1, 7.52, 1.5], ["Si", 8.0, 12.82, 10.24], ["Si", 0.76, 3.16, 8.22], ["Si", 10.54, 3.88, 9.59], ["Si", 9.97, 9.27, 7.34], ["Si", 12.66, 6.52, 5.41], ["Si", 12.62, 0.56, 6.35], ["Si", 4.01, 12.35, 11.14], ["Si", 3.77, 6.08, 0.22], ["Si", 4.98, 11.9, 8.67], ["Si", 7.18, 1.5, 11.56], ["Si", 8.28, 5.0, 1.2], ["Si", 8.86, 12.02, 2.68], ["Si", 4.42, 3.32, 10.73], ["Si", 10.23, 2.18, 2.86], ["Si", 11.17, 1.77, 8.74], ["Si", 10.99, 3.86, 4.91], ["Si", 9.52, 12.46, 0.44], ["Si", 12.73, 2.85, 0.61], ["Si", 2.84, 5.17, 7.04], ["Si", 8.7, 5.06, 7.21], ["Si", 9.07, 3.95, 11.61], ["Si", 12.37, 12.45, 4.34], ["Si", 10.23, 0.17, 4.06], ["Si", 2.13, 1.28, 5.31], ["Si", 9.1, 11.37, 6.15], ["Si", 4.07, 9.18, 1.25], ["Si", 10.08, 6.41, 11.14], ["Si", 6.6, 6.02, 10.08], ["Si", 0.36, 2.92, 4.85], ["Si", 1.92, 12.19, 4.46], ["Si", 1.33, 1.96, 11.78], ["Si", 3.59, 1.46, 11.87], ["Si", 1.05, 8.1, 10.8], ["Si", 11.37, 11.42, 7.72], ["Si", 2.91, 6.72, 11.22], ["Si", 5.46, 11.06, 0.35], ["Si", 4.22, 2.22, 5.04], ["Si", 2.88, 11.92, 2.01], ["Si", 5.75, 4.9, 12.59], ["Si", 9.84, 7.3, 5.49], ["Si", 0.66, 5.21, 2.4], ["Si", 2.71, 1.21, 7.68], ["Si", 9.79, 10.58, 9.53], ["Si", 8.77, 3.23, 4.54], ["Si", 4.26, 4.01, 3.26], ["Si", 8.58, 6.05, 3.47], ["Si", 2.47, 8.44, 5.36], ["Si", 9.73, 6.99, 8.88], ["Si", 5.7, 2.79, 8.68], ["Si", 4.68, 9.3, 4.95], ["Si", 8.22, 1.14, 5.55], ["Si", 2.61, 2.73, 2.13], ["Si", 11.8, 11.86, 0.96], ["Si", 1.15, 9.39, 3.36], ["Si", 11.47, 4.75, 12.12], ["Si", 9.86, 9.33, 1.67], ["Si", 0.62, 1.64, 2.63], ["Si", 11.78, 10.18, 12.31], ["Si", 1.68, 11.6, 12.4], ["Si", 9.61, 9.54, 4.64], ["Si", 4.31, 12.0, 4.24], ["Si", 0.89, 12.89, 8.09], ["Si", 5.05, 6.37, 5.84], ["Si", 4.82, 7.54, 10.26], ["Si", 5.99, 0.65, 7.36], ["Si", 5.82, 3.53, 1.42], ["Si", 8.35, 1.05, 8.05], ["Si", 9.63, 7.28, 0.33], ["Si", 3.19, 10.5, 8.01], ["Si", 4.8, 3.8, 6.72], ["Si", 12.04, 8.89, 9.4], ["Si", 7.24, 9.52, 0.6], ["Si", 7.14, 11.44, 4.77], ["Si", 6.78, 10.85, 9.84], ["Si", 6.81, 4.3, 5.59], ["Si", 5.12, 7.13, 1.88], ["Si", 12.54, 9.44, 6.55], ["Si", 1.44, 5.0, 5.2], ["Si", 0.41, 1.35, 9.75], ["Si", 0.03, 6.19, 0.23], ["Si", 7.25, 10.48, 7.39], ["Si", 6.73, 8.02, 3.97], ["Si", 2.21, 10.04, 10.2], ["Si", 5.54, 10.35, 2.78], ["Si", 6.31, 2.76, 3.87], ["Si", 11.06, 4.96, 7.41], ["Si", 12.96, 4.66, 9.81], ["Si", 9.15, 10.34, 12.65], ["Si", 7.19, 0.58, 2.65], ["Si", 5.63, 0.21, 12.77], ["Si", 2.16, 4.47, 0.67], ["Si", 1.64, 10.51, 6.16], ["Si", 2.32, 7.33, 7.57], ["Si", 5.68, 9.44, 11.34], ["Si", 12.35, 7.53, 2.95], ["Si", 8.55, 1.54, 0.34], ["Si", 2.42, 4.58, 10.45], ["Si", 11.62, 0.25, 10.73], ["Si", 3.82, 6.31, 3.78], ["Si", 13.1, 11.46, 10.7], ["Si", 4.39, 1.7, 1.09], ["Si", 7.75, 8.2, 11.3], ["Si", 7.36, 6.89, 8.03], ["Si", 11.14, 1.08, 12.85], ["Si", 0.32, 6.8, 8.82], ["Si", 4.27, 8.42, 8.2], ["Si", 11.88, 10.16, 4.34], ["Si", 0.39, 0.48, 0.29], ["Rh", 6.06, 8.49, 6.75], ["Rh", 8.15, 8.95, 8.96], ["Rh", 7.87, 5.96, 12.18], ["Rh", 0.52, 10.63, 8.47], ["Rh", 12.24, 9.65, 1.96], ["Rh", 3.64, 10.27, 12.17], ["Rh", 0.62, 4.19, 12.03], ["Rh", 5.09, 12.74, 2.04], ["Rh", 4.34, 0.93, 9.39], ["Rh", 10.27, 3.23, 0.54], ["Rh", 10.91, 5.94, 3.83], ["Rh", 10.03, 12.84, 9.17], ["Rh", 1.85, 9.93, 1.17], ["Rh", 5.99, 0.56, 4.85], ["Rh", 7.51, 6.48, 5.57], ["Rh", 11.56, 7.4, 7.39], ["Rh", 7.99, 2.87, 2.22], ["Rh", 0.61, 12.39, 2.38], ["Rh", 7.89, 9.87, 3.02], ["Rh", 1.48, 6.97, 3.77], ["Rh", 7.49, 7.37, 1.66], ["Rh", 10.2, 0.23, 6.52], ["Rh", 5.29, 11.23, 6.3], ["Rh", 10.15, 8.91, 11.09], ["Rh", 12.17, 3.52, 2.8], ["Rh", 3.2, 3.39, 8.5], ["Rh", 11.99, 2.78, 6.73], ["Rh", 6.79, 3.69, 10.67]]}, "run_times": ["melting and quenching, on the learned potential PET-MAD-XS, 3 runs (140 atoms): 793 to 1,050 s each on 4 vCPUs (AMD EPYC).", "relaxations with the learned potential PET-MAD, and not DFT, 3 runs (140 atoms): 24 to 48 s each on 4 vCPUs (AMD EPYC).", "PBEsol relaxation, in VASP, 5 runs (140 atoms): 811 to 1,708 s each on 32 vCPUs (AMD EPYC).", "r²SCAN single point with optical matrix elements, in VASP, 3 runs (140 atoms): 473 to 808 s each on 32 vCPUs (AMD EPYC, Intel Xeon).", "PBEsol single point with optical matrix elements, in VASP, 3 runs (140 atoms): 319 to 545 s each on 32 vCPUs (AMD EPYC, Intel Xeon).", "LDA single point with optical matrix elements, in VASP, 3 runs (140 atoms): 368 to 533 s each on 32 vCPUs (AMD EPYC)."]}